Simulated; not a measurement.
{"material": "amorphous Hf₄₆Al₄₄La₅Si₅ oxide", "nominal_atomic_percent": {"Al": 15.97, "Hf": 16.7, "La": 1.81, "O": 63.7, "Si": 1.81}, "how_its_cells_were_made": "The learned potential PET-MAD-S 1.6 cooled 6 melts of about 101 atoms (starting temperature 4100 to 4400 K) at 90 to 97 K/ps, with its pressure corrected to DFT's, to 45% of their starting temperature, and then to 300 K in a few ps. VASP, in r²SCAN+rVV10 without spin, then relaxed each glass's atoms and volume at 0 K. Springs kept the hot anions from pairing. So fast a quench leaves more disorder than a real glass has, and the composition may really crystallise or unmix.", "cell": "Number 5 of 6. One cell's values scatter about the glass's.", "atoms_in_the_cell": {"Al": 17, "Hf": 17, "La": 1, "O": 65, "Si": 2}, "structure": {"method": "A learned potential's quench, last relaxed in r²SCAN+rVV10 by our DFT code.", "cubic_cell_side_angstrom": 10.596, "positions_angstrom": {"Al": [[4.07, 0.97, 3.48], [2.46, 6.04, 9.03], [7.34, 4.47, 10.27], [1.68, 6.72, 1.13], [10.21, 8.25, 2.01], [5.81, 5.85, 8.38], [1.75, 5.1, 4.31], [5.53, 2.54, 1.13], [5.95, 9.2, 5.04], [6.65, 5.28, 2.54], [5.16, 2.6, 8.52], [3.09, 1.49, 9.94], [6.86, 0.88, 10.06], [8.68, 9.42, 0.16], [0.59, 4.54, 7.08], [7.57, 7.89, 3.12], [9.05, 6.02, 8.27]], "Hf": [[4.97, 6.66, 0.55], [7.15, 5.81, 5.6], [6.95, 2.66, 4.54], [3.09, 8.15, 3.38], [4.97, 9.52, 8.42], [0.46, 2.07, 3.7], [0.5, 8.65, 9.34], [8.27, 2.98, 7.81], [3.39, 2.9, 5.56], [0.57, 1.13, 7.35], [3.89, 7.11, 6.4], [9.74, 5.04, 2.62], [0.91, 3.47, 10.21], [8.01, 10.17, 7.61], [8.57, 2.18, 1.64], [8.92, 10.39, 4.43], [3.15, 3.89, 1.97]], "La": [[0.27, 7.72, 5.69]], "O": [[2.49, 6.7, 4.75], [1.56, 1.86, 9.01], [9.14, 3.17, 3.53], [2.03, 7.43, 10.11], [4.39, 10.46, 4.9], [10.48, 6.49, 1.42], [4.28, 0.83, 8.62], [2.21, 6.69, 7.38], [5.57, 0.58, 0.69], [6.8, 2.19, 2.58], [5.02, 7.53, 8.12], [3.01, 10.51, 0.12], [9.06, 9.17, 9.04], [6.78, 1.59, 8.35], [8.34, 0.54, 0.41], [1.96, 4.99, 0.55], [2.15, 2.47, 0.75], [2.5, 1.05, 6.37], [4.21, 2.17, 2.19], [10.28, 6.97, 8.96], [7.09, 9.7, 3.7], [5.3, 5.68, 6.48], [10.3, 3.08, 7.4], [2.03, 9.36, 4.81], [3.37, 4.31, 3.95], [3.35, 6.59, 1.94], [10.46, 9.28, 0.54], [5.03, 2.16, 4.66], [7.06, 7.67, 4.97], [9.22, 1.1, 8.08], [4.18, 3.24, 7.24], [7.73, 3.79, 6.12], [5.22, 4.51, 1.5], [8.2, 6.11, 3.43], [1.12, 3.97, 2.95], [7.91, 4.58, 1.43], [6.37, 4.05, 8.65], [7.75, 1.07, 5.53], [7.48, 6.33, 7.6], [9.12, 9.36, 6.16], [0.15, 5.89, 4.17], [9.66, 8.61, 3.69], [9.91, 5.7, 6.74], [8.84, 4.46, 9.2], [6.76, 9.84, 9.33], [7.08, 2.65, 0.11], [2.41, 1.61, 3.88], [6.34, 4.59, 4.13], [1.42, 8.16, 2.31], [4.05, 9.93, 2.48], [8.37, 8.37, 1.54], [0.84, 9.79, 7.74], [1.58, 3.99, 5.73], [4.46, 2.71, 10.19], [10.53, 1.1, 5.32], [3.47, 9.18, 6.97], [4.63, 8.02, 4.73], [9.8, 0.82, 2.76], [1.41, 4.67, 8.64], [6.12, 6.98, 2.25], [4.14, 5.69, 9.48], [6.61, 6.1, 10.11], [4.79, 8.67, 0.15], [10.04, 3.32, 0.93], [6.18, 9.66, 6.77]], "Si": [[4.35, 10.08, 0.87], [3.03, 10.21, 5.79]]}}, "density": {"method": "The volume that VASP's r²SCAN+rVV10 gave after the learned potential's quench.", "known_error": "It was 4% from the measured density (root mean square) in 45 oxide glasses and dense films.", "g_per_cm3": 6.6}, "thermal_conductivity": {"method": "Calculated by the harmonic theory of Allen and Feldman, in r²SCAN+rVV10 without spin, by our plane-wave PAW DFT code. That relaxed the cell's atoms again at its volume, to 0.003 eV/Å, and found its force constants by perturbation theory, at 500 eV and Γ. They were interpolated to 4×4×4 wavevectors, with the long-ranged forces of the Born charges. A mode's diffusivity sums its couplings to the others by the heat flux, and we gave that sum's delta function a Gaussian's standard deviation of 1.3 meV, which is four spacings of the lower half of the modes. The modes have Bose–Einstein statistics, and the structure is frozen at every temperature. Anharmonicity, the long free paths of sound waves, any electrons' heat and a film's interfaces are left out.", "known_error": "It usually reads low, and it failed its check on films. For about 55 bulk oxide glasses at room temperature, it gave a median 0.8 of the measured value, and 0.65 to 1.1 for eight in ten. About a quarter of those were measured as diffusivities, which we multiplied by our own heat capacities. For 19 oxide and nitride films the median was 0.8 too, but that range was 0.5 to 1.6, and it predicted the changes between one laboratory's films no better than assuming none. In–Zn and In–Ga–Zn oxides read 0.45 to 0.75, and no oxide of Hf or Zr could be checked. Other temperatures are nearly unchecked, and the cold values can be much lower still, as Si₃N₄'s was at 100 K.", "at_300_k_w_per_m_k": 0.803, "along_x_y_and_z_at_300_k_w_per_m_k": [0.787, 0.793, 0.828], "by_temperature_w_per_m_k": {"100 K": 0.335, "150 K": 0.494, "200 K": 0.626, "250 K": 0.727, "300 K": 0.803, "400 K": 0.9, "500 K": 0.957, "600 K": 0.991}}, "dielectric_response": {"method": "Perturbation theory in r²SCAN+rVV10 by our DFT code, on a shifted 2×2×2 mesh, with the ions' part from the harmonic modes at Γ. One soft mode can dominate that part in a cell.", "known_error": "These weren't themselves checked against measurements. In 356 oxide cells both constants were a median 2% above those of a method in VASP, whose static constant erred by about 25% against measured oxides. That one was 1.6 to 1.8 times too high for five of nine films with much La or Zr, and only 0.4 to 0.6 of the four highest measured constants, those of Nb₂O₅, SrTa₂O₆, LaLuO₃ and a bismuth borate.", "electronic_dielectric_constant": 3.61, "static_dielectric_constant": 14.2, "mean_born_charges_e": {"Al": 3.0, "Hf": 4.71, "La": 4.2, "O": -2.19, "Si": 3.4}}, "run_times": ["r²SCAN+rVV10 relaxation, perturbation theory with a field and Allen–Feldman sums in our DFT code (102 atoms): 682 s on 16 vCPUs (AMD EPYC)."]}